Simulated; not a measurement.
{"formula": "BaRu6O12", "space_group": "P4/n", "property": "pair of antisites", "of": {"defect": "Ba and Ru on each other's sites", "charge": 0}, "method": {"name": "r²SCAN supercell, relaxed in a fixed cell", "program": "dft", "known_error": "It wasn't checked against measurement; in our tests larger cells changed it by up to 0.52 eV, and may change it by more where the two atoms aren't neighbours or leave their sites."}, "notes": ["An element's sites are numbered in the order in which the structure lists them.", "The remaining notes are on the crystal's structure and ground state.", "Without a U, r²SCAN can turn an insulating oxide or halide with moments into a metal.", "r²SCAN can give a metal moments that are too large, or that the real one lacks, and can choose the wrong order."], "caution": "The crystal's structure or ground state is in some doubt; see the notes after the results.", "values": {"energy_to_exchange_two_nearby_atoms_eV": null}, "structure": {"origin_choice": 2, "cell": {"a": 9.883, "c": 9.452}, "sites": [["Ba", "2c", 0.25, 0.25, 0.1254], ["Ba", "2c", 0.25, 0.25, 0.7055], ["Ru", "8g", 0.0816, 0.6008, 0.9171], ["Ru", "8g", 0.08, 0.6053, 0.5829], ["Ru", "8g", 0.0817, 0.6037, 0.2502], ["O", "8g", 0.0515, 0.4006, 0.2487], ["O", "8g", 0.0517, 0.4008, 0.5843], ["O", "8g", 0.0543, 0.3965, 0.9168], ["O", "8g", 0.0892, 0.7947, 0.9163], ["O", "8g", 0.0906, 0.7969, 0.2503], ["O", "8g", 0.0927, 0.7975, 0.5832]], "relaxed_in": "r²SCAN", "starting_structure": "a calculated one from the Materials Project"}, "ground_state": {"method": "r²SCAN", "program": "dft", "energy_above_hull_meV_per_atom": 13, "magnetic_order": "antiferromagnetic"}, "notes_on_the_results": {"notes": ["Its energy isn't settled. It changes the moments of atoms over 5.0 Å away by up to 0.7 μB, so the supercell has left the crystal's magnetic state. In a supercell of 76 atoms that repeats every 9.5 Å, the calculation gave 6.30 eV for the exchange of Ba2–Ru2 (4.06 Å). The cell's net moment changed by 10.74 μB. A lone swap's energy in this crystal may be very different, so nothing here counts as a value. A learned potential (PET-OMat) gave DFT its first guess.", "The remaining notes are on the crystal's structure and ground state.", "The ground state leaves out spin–orbit coupling, which is strong on Ru, and can change or remove the moments, and with them the order and any gap."]}, "run_times": {"this_property": ["The learned potential PET-OMat, relaxations of a supercell with an antisite pair, 2 runs (76 atoms): 1.7 min (2 defect positions) and 2.0 min (7 defect positions) on 16 vCPUs (AMD EPYC).", "r²SCAN relaxation in a fixed cell, 8 runs (76 atoms, 3×3×3 k-mesh, spin-polarised): from 6.5 min (8 steps) to 23 min (13 steps) on 16 vCPUs, summing to 2.1 h.", "r²SCAN single point, 8 runs (76 atoms, spin-polarised): from 62 s to 6.5 min (both of those: 3×3×3 k-mesh) on 16 vCPUs (AMD EPYC), summing to 37 min.", "r²SCAN single point, 3 runs (76 atoms, 144 k-points, spin-polarised): 10 to 15 min each on 32 vCPUs (AMD EPYC), summing to 38 min.", "Together these used 65 vCPU-hours.", "Its runs, timed or not, include those on the perfect crystal."]}}